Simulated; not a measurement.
{"formula": "Ca5Ag2Ga", "space_group": "I4/mcm", "property": "surface energy and work function", "of": {"face": "(1 0 1)", "termination": "half a plane of Ca, with Ca at 0.18 Å and Ag at 0.86 Å beneath it as cut"}, "method": {"name": "r²SCAN on a slab", "program": "dft", "known_error": "In our r²SCAN tests, work functions were 0.2 eV too low on average and up to 0.7 (37 faces of 16 crystals), and five elements' mean surface energies within 21% of measurement; compounds' are untested."}, "notes": ["The surface stress is rough: in our test on one face of a metal, it went from 0.8 to 1.9 N/m with the mesh and the thickness.", "The cut leaves half of one plane on each side, and a face that ends in a whole plane can have very different values.", "The cut breaks 18.0 Ca–Ca (3.52 to 4.11 Å), 9.0 Ca–Ag (3.15 to 3.22 Å), 7.5 Ca–Ga (3.32 to 3.70 Å) and 1.5 Ag–Ag (2.76 Å) bonds per nm², for the two new faces together.", "The slab is bare and stoichiometric. A learned potential (PET-OMat) chose its cut and starting positions, from which r²SCAN relaxed it. A reconstruction may have been missed, and no other thickness was tried."], "structure": {"cell": {"a": 7.949, "c": 14.802}, "sites": [["Ca", "4c", 0, 0, 0], ["Ca", "16l", 0.1723, 0.6723, 0.1466], ["Ag", "8h", 0.377, 0.877, 0], ["Ga", "4a", 0, 0, 0.25]], "relaxed_in": "r²SCAN", "starting_structure": "a calculated one from the Alexandria database", "slab": {"atoms": 64, "thickness_A": 14.0, "surface_cell": {"a": 9.29, "b": 14.59, "gamma": 99.8}}}, "values": {"surface_energy_J_per_m2": 0.69, "work_function_eV": 2.66, "tensile_surface_stress_averaged_over_directions_N_per_m": 0.6, "outer_atoms_move_out_from_slab_middle_A": {"Ca": -0.15}}, "ground_state": {"method": "r²SCAN", "program": "dft", "energy_above_hull_meV_per_atom": 0, "magnetic_order": "none"}, "notes_on_the_results": {"notes": ["Another cut of this face gives 0.69 J/m², as the mean of its two sides."]}, "run_times": {"this_property": ["The learned potential PET-OMat, first guess at the structure, which DFT may not use (16 atoms): 11 s on 4 vCPUs (AMD EPYC).", "The learned potential PET-OMat, screening and relaxations of candidate slabs, 4 runs (at most 112 atoms): from 59 s (1 face) to 3.5 min (13 faces) on 16 vCPUs, summing to 7.6 min.", "r²SCAN relaxation in a fixed cell, 7 runs (cell with vacuum): from 38 s (32 atoms, 16 k-points, 4 steps) to 3.1 min (64 atoms, 12 k-points, 5 steps) on 16 vCPUs (Intel Xeon), summing to 11 min.", "r²SCAN single point, 11 runs: from 36 s (16 atoms, 432 k-points) to 3.0 min (64 atoms, 24 k-points, cell with vacuum) on 16 vCPUs (Intel Xeon), summing to 17 min.", "Together these used 9.3 vCPU-hours.", "These runs were for 7 cuts of its faces together."]}}